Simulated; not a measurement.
{"formula": "V4CNS2", "space_group": "P-3m1", "property": "plasma frequency and Fermi velocity", "method": {"name": "r²SCAN", "program": "The DFT code and BoltzTraP2 26.3.1", "known_error": "In our tests on 28 metals, its plasma frequencies missed the measured ones by 13% in the median and were mostly too high, most of all in the magnets Fe and FeSn, at 1.7 and 2.6 times the measured."}, "notes": ["BoltzTraP2 interpolated the bands from 924 irreducible k-points. The sums over the Fermi surface are at 300 K, without spin–orbit coupling. The plasma frequency is Drude's, unscreened. All electrons are taken to have one mean free path λ, which isn't calculated. Correlations that make electrons heavier are left out.", "These are the figures of the magnetic order that is given, and can change much with that order.", "The remaining notes are on the crystal's structure and ground state.", "r²SCAN can give a metal moments that are too large, or that the real one lacks, and can choose the wrong order."], "values": {"plasma_frequency_eV": 2.16, "rms_fermi_velocity_1e5_m_per_s": 1.41, "resistivity_times_mean_free_path_1e-16_ohm_m2": 17.4, "lowest_plasma_frequency_eV": 0.98, "highest_plasma_frequency_eV": 2.55, "resistivity_times_mean_free_path_along_best_axis_1e-16_ohm_m2": 12.4, "resistivity_times_mean_free_path_along_worst_axis_1e-16_ohm_m2": 92.4}, "structure": {"cell": {"a": 3.154, "c": 10.682}, "sites": [["V", "2d", "1/3", "2/3", 0.0911], ["V", "2d", "1/3", "2/3", 0.408], ["C", "1a", 0, 0, 0], ["N", "1b", 0, 0, 0.5], ["S", "2d", "1/3", "2/3", 0.753]], "relaxed_in": "r²SCAN", "starting_structure": "a calculated one from the Open Quantum Materials Database"}, "ground_state": {"method": "r²SCAN", "program": "dft", "energy_above_hull_meV_per_atom": 158, "magnetic_order": "antiferromagnetic"}, "notes_on_the_results": {"notes": ["The plasma frequency is 2.55 eV in the ab plane and 0.98 along c, with a root mean square of 2.16. On their own k-mesh, these sums have 1.03 states per eV and atom at the Fermi level.", "The resistivity times λ is 12.4 × 10⁻¹⁶ Ω m² in the ab plane and 92.4 along c, with a harmonic mean of 17.4."]}, "run_times": {"this_property": ["r²SCAN single point with band energies, 8 runs (16 atoms, 576 k-points, spin-polarised): from 20 s (bands at 54 k-points) to 82 s (bands at 462 k-points) on 16 vCPUs, summing to 7.5 min.", "BoltzTraP2, band interpolation and Boltzmann transport, 4 runs (16 atoms, 20 bands): from 6 s (54 irreducible k-points) to 15 s (924 irreducible k-points) on 4 vCPUs (AMD EPYC), summing to 36 s.", "Together these used 2.0 vCPU-hours."]}}